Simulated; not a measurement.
{"formula": "Co6Ni5Rh", "space_group": "Cmmm", "property": "Bader charges", "method": {"name": "r²SCAN, with Bader's analysis of the density", "program": "our DFT code", "known_error": "In our tests on over 100 crystals, our DFT code's and VASP's mean charges of an element differed by 0.01 e in the median, and by about 0.3 e at most, in perchlorates, where our DFT code's match a calculation with all the electrons."}, "notes": ["Sites are numbered by element in the order of the structure's list, and are given only where an element's atoms differ by 0.05 e or more.", "A Bader charge is not an oxidation state: in a salt it's usually smaller, and in an alloy it also counts how the atoms share the space.", "Our own script averages the atoms' charges, and gives any maximum of the density on a bond between two like atoms of a non-metal or metalloid to those atoms.", "Electrons between the atoms, as in an electride, count as an atom's unless the density has a maximum there.", "The remaining notes are on the crystal's structure and ground state.", "r²SCAN puts the magnetic metals Cr, Fe and Co too low in energy beside many of their compounds, so one that has been made can seem unstable, most of all where that element is among its competing phases.", "r²SCAN can give a metal moments that are too large, or that the real one lacks, and can choose the wrong order."], "caution": "The crystal's structure or ground state is in some doubt; see the notes after the results.", "values": {"mean_charges_e": {"Co": 0.18, "Ni": -0.12, "Rh": -0.47}, "charges_of_unlike_sites_e": {"Ni1": -0.14, "Ni2": -0.15, "Ni3": -0.08}, "mean_basin_volumes_Å3": {"Co": 10.5, "Ni": 10.9, "Rh": 14.5}}, "structure": {"cell": {"a": 3.545, "b": 10.292, "c": 7.229}, "sites": [["Co", "4k", 0, 0, 0.2449], ["Co", "8n", 0, 0.3313, 0.2466], ["Ni", "2b", 0.5, 0, 0], ["Ni", "4i", 0, 0.1667, 0], ["Ni", "4j", 0, 0.1717, 0.5], ["Rh", "2c", 0.5, 0, 0.5]], "relaxed_in": "r²SCAN", "starting_structure": "a calculated one from the Alexandria database"}, "ground_state": {"method": "r²SCAN", "program": "our DFT code", "energy_above_hull_meV_per_atom": 22, "magnetic_order": "ferromagnetic"}, "notes_on_the_results": {"notes": ["The remaining notes are on the crystal's structure and ground state.", "The ground state leaves out spin–orbit coupling, which is strong on Rh, and can change or remove the moments, and with them the order and any gap."]}, "run_times": {"this_property": ["Our DFT code, r²SCAN single point with Bader charges (12 atoms, 750 k-points, spin-polarised): 83 s on 16 vCPUs (AMD EPYC)."]}}